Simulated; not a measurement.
{"conductor": "MoP (WC type)", "space_group": "P-6m2 (187)", "shape": "a free-standing wire along [10-10]", "atoms_in_the_bare_cut's_repeat": "Mo13P13", "nominal_diameter_nm_at_r²SCAN's_lattice": 0.92, "series": ["The wires of MoP (WC type) along [10-10]"], "about": "The ballistic conductance counts the channels that are open along the current, with the atoms at rest. It's the most that this perfect periodic structure could pass, with ideal contacts, and isn't a resistivity: a real line conducts far less once it's longer than a mean free path, and roughness can scatter its surface's states most.", "method": "Plane-wave PAW DFT in VASP, in r²SCAN, PBEsol, RPBE and PBEsol+SOC, at 450 eV, with the datasets P and Mo_pv, about 11 Å of vacuum and no dipole correction. The structure is r²SCAN's, and in PBEsol and RPBE it's scaled evenly to that method's own bulk volume, without being relaxed again. PBEsol+SOC adds spin–orbit coupling to PBEsol's converged potential, without further self-consistency. The self-consistent run, which gives the work function, has a Gaussian smearing of 0.06 eV, and k-points that span 60 Å or more. In its fixed potential we took the bands and their slopes at 36 k-points in r²SCAN, on a mesh that is 3 times as fine near the Fermi level. Our own script then continued each level linearly across its cell of that mesh, found the chemical potential at 300 K, and averaged the number of open channels over the electrons' energies. The bulk's values are calculated likewise, along the same direction. The nominal diameter and cross-section are those of a cylinder that holds the conductor's atoms at the bulk's mean volume for an atom. The excess energy is at 0 K, over as much of the bulk crystal as its atoms make. 1 fΩ m² is 10⁻¹⁵ Ω m², and one quantum is 77.5 µS.", "structure_found_by": "Of the round cuts of about this diameter through the crystal, we took the one that breaks the fewest bonds for its girth and keeps near the formula, by a count of bonds and not by DFT. It keeps r²SCAN's bulk lattice along its axis, in the shortest repeat. PBEsol relaxed all its atoms, both as cut and from a shaken start with no symmetry. The shaken one ended no lower, to within 8 meV, so r²SCAN then relaxed the other. Longer repeats and other packings weren't searched, so it needn't be the lowest form, and a real wire might reconstruct or break up. r²SCAN's relaxation has 0.1 eV of smearing, and k-points that span 40 Å or more. With those it also tried a start with parallel moments and one with mixed signs. The cell is 0.091 eV lower with moments, so it was relaxed again with them, and the other methods start from those. Each method's final run also started from larger moments, whose state is taken, with no further relaxation, if it's over 3 meV lower. r²SCAN was also searched again with its final run's settings, from parallel and mixed moments, and the lowest settled state is taken if it's over 3 meV lower, in that method alone and with no further relaxation. Another magnetic order may be lower still.", "tests": "Our sums gave free electrons' exact conductance within 1% in one, two and three dimensions, but they can miscount at a node or a small gap, usually upwards, unless the mesh there is very fine. Several metals' bulk conductances are within about 1% of those that a second code, our DFT code, gave by another method, and CoSi's and CuAl2's within 3%. A finer mesh moved most tested bulks' by at most about 1%. In six wires, of Cu, Ru, Mo, NiAl, CoSi and NbAs, a cutoff of 600 eV, 5 Å more vacuum or denser k-points in the self-consistent run moved r²SCAN's conductance by at most 1.3%, its excess energy by 0.2% and its work function by 0.09 eV (2%). Two other settings matter more. ", "lab_check": "The conductance hasn't been checked against measurements. The work functions missed our check, on 24 clean faces of ten elements, in films of 1.5 nm or more, against Derry, Kern and Worth's recommended values (as arXiv:1902.07811 quotes them). On average r²SCAN's were 0.28 eV (5.9%) off, PBEsol's 0.20 eV (4.2%) and RPBE's 0.41 eV (8.7%), mostly too low, where our mark was 5%. Their changes between faces were 38 to 43% off, against a mark of 35%, though about 89% had the right sign.", "doubts": ["Some of these results are doubtful; see the notes after them."], "results": {"r²SCAN": {"ballistic_conductance_along": {"[10-10]": {"in_quanta_of_2e2_over_h": 1.4, "per_area_of_the_cross_section_per_fOhm_m2": 0.162, "the_bulk's_per_fOhm_m2": 0.593, "over_the_bulk's": 0.274, "quanta_with_the_chemical_potential_shifted_by_eV": {"-0.2": 2.87, "-0.1": 2.17, "+0.1": 2.24, "+0.2": 3.11}, "percent_in_the_up_spin": 50, "conductivity_over_the_bulk's_if_all_states_had_one_lifetime": 0.0956}}, "density_of_states_at_the_chemical_potential_per_eV_and_atom_of_the_conductor": 0.365, "the_bulk's_density_of_states": 0.369, "work_function_eV": 4.36, "excess_energy_eV_per_atom": 1.025, "excess_energy_per_nominal_surface_J_m2": 2.63, "moments_in_the_atoms'_spheres_muB": {"least": -0.96, "most": 0.96, "sum": 0.0}}, "PBEsol": {"lengths_scaled_by": 0.993, "ballistic_conductance_along": {"[10-10]": {"in_quanta_of_2e2_over_h": 3.26, "per_area_of_the_cross_section_per_fOhm_m2": 0.383, "the_bulk's_per_fOhm_m2": 0.62, "over_the_bulk's": 0.617, "quanta_with_the_chemical_potential_shifted_by_eV": {"-0.2": 3.48, "-0.1": 2.77, "+0.1": 4.12, "+0.2": 4.46}, "conductivity_over_the_bulk's_if_all_states_had_one_lifetime": 0.187}}, "density_of_states_at_the_chemical_potential_per_eV_and_atom_of_the_conductor": 0.67, "the_bulk's_density_of_states": 0.384, "work_function_eV": 4.36, "excess_energy_eV_per_atom": 1.086, "excess_energy_per_nominal_surface_J_m2": 2.82, "moments_in_the_atoms'_spheres_muB": "none"}, "RPBE": {"lengths_scaled_by": 1.0061, "ballistic_conductance_along": {"[10-10]": {"in_quanta_of_2e2_over_h": 2.17, "per_area_of_the_cross_section_per_fOhm_m2": 0.249, "the_bulk's_per_fOhm_m2": 0.597, "over_the_bulk's": 0.417, "quanta_with_the_chemical_potential_shifted_by_eV": {"-0.2": 3.27, "-0.1": 2.77, "+0.1": 3.23, "+0.2": 3.34}, "percent_in_the_up_spin": 50, "conductivity_over_the_bulk's_if_all_states_had_one_lifetime": 0.127}}, "density_of_states_at_the_chemical_potential_per_eV_and_atom_of_the_conductor": 0.674, "the_bulk's_density_of_states": 0.408, "work_function_eV": 4.2, "excess_energy_eV_per_atom": 0.885, "excess_energy_per_nominal_surface_J_m2": 2.24, "moments_in_the_atoms'_spheres_muB": {"least": -0.55, "most": 0.55, "sum": 0.0}}, "PBEsol+SOC": {"lengths_scaled_by": 0.993, "ballistic_conductance_along": {"[10-10]": {"in_quanta_of_2e2_over_h": 3.13, "per_area_of_the_cross_section_per_fOhm_m2": 0.367, "the_bulk's_per_fOhm_m2": 0.619, "over_the_bulk's": 0.593, "quanta_with_the_chemical_potential_shifted_by_eV": {"-0.2": 3.47, "-0.1": 2.72, "+0.1": 3.62, "+0.2": 4.1}, "conductivity_over_the_bulk's_if_all_states_had_one_lifetime": 0.176}}, "density_of_states_at_the_chemical_potential_per_eV_and_atom_of_the_conductor": 0.672, "the_bulk's_density_of_states": 0.385}}, "agreement_on_the_conductance_per_area": {"[10-10]": {"range_across_methods_as_percent_of_their_mean": 76, "it_is": "below the bulk's in every method"}}, "inside_the_wire": {"about": "In r²SCAN. The shares of the conductance along [10-10] weigh each state by its projections on the atoms' spheres, which favour d orbitals.", "a_bond_joins_atoms_of_the_ideal_cut_within_A": 2.94, "percent_of_the_bulk's_bonds_lost": 27, "mean_change_in_a_bond's_length_percent": -1.0, "widest_distance_across_between_nuclei_A": 8.3, "percent_of_atoms_that_lost_a_bond": 69, "percent_of_the_conductance_on_those": 77}, "structure_in_r²SCAN": {"repeat_A": [[5.6048, 0.0, 0.0]], "currents'_directions": {"[10-10]": [1.0, 0.0, 0.0]}, "atoms_A": [["Mo", 0.112, 4.147, 8.487], ["P", 3.777, 5.625, 8.487], ["Mo", 2.809, 4.125, 10.11], ["Mo", 2.809, 4.125, 6.865], ["P", 0.992, 5.728, 10.091], ["P", 0.992, 5.728, 6.883], ["P", 3.893, 2.525, 8.487], ["Mo", 0.045, 7.322, 8.487], ["P", 0.868, 2.513, 10.252], ["P", 0.868, 2.513, 6.722], ["Mo", 2.951, 7.262, 10.071], ["Mo", 2.951, 7.262, 6.903], ["Mo", -0.194, 4.214, 11.489], ["Mo", -0.194, 4.214, 5.485], ["P", 3.509, 5.627, 11.917], ["P", 3.509, 5.627, 5.057], ["Mo", 0.252, 1.147, 8.487], ["P", 4.007, 2.277, 11.458], ["P", 4.007, 2.277, 5.516], ["Mo", 2.704, 1.127, 9.834], ["Mo", 2.704, 1.127, 7.14], ["Mo", -0.331, 7.224, 11.339], ["Mo", -0.331, 7.224, 5.635], ["P", 3.78, 8.878, 8.487], ["P", 1.043, 8.781, 10.255], ["P", 1.043, 8.781, 6.719]], "their_moments_muB": [0.0, 0.0, -0.07, 0.07, 0.0, 0.0, 0.0, 0.0, -0.01, 0.01, 0.08, -0.07, 0.97, -0.97, 0.0, 0.0, 0.0, -0.01, 0.01, -0.28, 0.28, -0.68, 0.68, 0.0, 0.03, -0.03]}, "notes_on_the_results": {"doubts": ["It has moments in r²SCAN, unlike the bulk in these runs. r²SCAN tends to overestimate a metal's moments, so they may be too large or spurious.", "The methods differ by over half on the largest moment, which is part of their spread.", "In r²SCAN the conductance changes by over half within 0.1 eV of the chemical potential, so a small error in the levels would move it much."]}, "run_times": ["r²SCAN relaxation of a bulk crystal, in VASP, 2 runs (2 atoms): 23 to 80 s each on 16 vCPUs (AMD EPYC).", "r²SCAN bands of a bulk crystal, in VASP (2 atoms): 307 s on 16 vCPUs (AMD EPYC).", "PBEsol relaxation of a bulk crystal, in VASP, 2 runs (2 atoms): 12 to 25 s each on 16 vCPUs (AMD EPYC).", "PBEsol bands of a bulk crystal, in VASP (2 atoms): 85 s on 16 vCPUs (Intel Xeon).", "RPBE relaxation of a bulk crystal, in VASP, 2 runs (2 atoms): 9 to 28 s each on 16 vCPUs (AMD EPYC).", "RPBE bands of a bulk crystal, in VASP (2 atoms): 112 s on 16 vCPUs (AMD EPYC).", "PBEsol bands with spin–orbit coupling of a bulk crystal, in VASP (2 atoms): 344 s on 16 vCPUs (AMD EPYC).", "PBEsol relaxation of a wire, in VASP, 2 runs (26 atoms): 1,071 to 1,082 s each on 32 vCPUs (AMD EPYC).", "r²SCAN relaxation of a wire, in VASP, 2 runs (26 atoms): 653 to 691 s each on 32 vCPUs (AMD EPYC).", "r²SCAN single point of a wire, in VASP, 5 runs (26 atoms): 644 to 14,041 s each on 32 vCPUs (AMD EPYC, Intel Xeon).", "r²SCAN relaxation of a wire, in VASP, which ended unfinished (26 atoms): 955 s on 32 vCPUs (AMD EPYC).", "r²SCAN bands of a wire, in VASP (26 atoms): 3,026 s on 32 vCPUs (AMD EPYC).", "r²SCAN single point of a bulk crystal, in VASP (2 atoms): 176 s on 16 vCPUs (Intel Xeon).", "PBEsol bands of a wire, in VASP (26 atoms): 1,354 s on 32 vCPUs (AMD EPYC).", "PBEsol single point of a wire, in VASP (26 atoms): 479 s on 32 vCPUs (AMD EPYC).", "PBEsol single point of a bulk crystal, in VASP (2 atoms): 46 s on 16 vCPUs (AMD EPYC).", "RPBE bands of a wire, in VASP (26 atoms): 2,383 s on 32 vCPUs (AMD EPYC).", "RPBE single point of a wire, in VASP (26 atoms): 383 s on 32 vCPUs (Intel Xeon).", "RPBE single point of a bulk crystal, in VASP (2 atoms): 57 s on 16 vCPUs (AMD EPYC).", "PBEsol bands with spin–orbit coupling of a wire, in VASP (26 atoms): 3,343 s on 32 vCPUs (AMD EPYC)."]}